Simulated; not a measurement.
{"step": "SiI2OC(CH3)(CHC(CH3)(O))* → SiIOC(CH3)(CHC(CH3)(O))* + I*", "face": "NiSi₂(111)", "about": "Part of a network of reactions for the thermal atomic layer deposition of NiSi2 on itself. The slab was cut from the crystal at rev-vdW-DF2's lattice (a = 5.437 Å), and is 10.9 Å thick, with its lowest 50% of atoms held and Si outermost. In rev-vdW-DF2 it had the lowest surface energy of 18 endings of 9 low-index faces that aren't polar, each in its smallest cell, at chemical potentials midway between those of the film's equilibria with its two neighbouring solids. In rev-vdW-DF2's tests of this slab with Cl, CO and an adatom, a finer k-mesh than the energies' moved an energy of adsorption by up to 0.02 eV (2.5%), a wider cell (where the site was the same) by 0.009 eV (1.1%), and more held layers by 0.01 eV (1.2%), where the percentages are of those energies' mean size.", "method": "Plane-wave PAW DFT in our DFT code. rev-vdW-DF2 made the structures and vibrations, from starts that learned potentials proposed, and r²SCAN+rVV10, optB88-vdW and RPBE are single points on those structures. optB88-vdW is close kin to rev-vdW-DF2, so their agreement shows little, and RPBE has no dispersion, so it binds large fragments too weakly. A star marks what is adsorbed. Each fragment is alone in its cell on a clean face, where a film that grows is crowded and rough. Energies are electronic, with no zero-point energy unless they say so. The slab is Ni48Si96, with its lowest 72 atoms held, in a cell of 1.54 nm² by 27.5 Å, with a dipole correction. Its k-mesh is 2×2 shifted for structures and 2×2 shifted for energies, which are extrapolated from a Gaussian smearing of 0.2 eV. Each energy had a search for lower electronic states. rev-vdW-DF2's also tested for a magnet, and the other methods have spin only where it found one. Wavenumbers are with the slab held still, so by the reduced mass the stretch of a bond to one of its atoms is too low, by up to about half where that atom is much the lighter. Reactants and products are each at their lowest found, and apart, from runs that aren't among those timed here. Atoms count as bonded within 1.22 times the sum of their covalent radii plus 0.1 Å, and hollows of different stacking aren't told apart.", "search": "The learned potential PET-MAD began 18 scans and 40 guesses with the bonds half made, and refined the lowest, which it also tried at 24 other places. Another learned potential climbed from 32 copies of the lowest tops. DFT tried 4 of the lowest paths, and a lower one may exist. Moves between sites and conformers are taken to be faster than the step. One calculator jumped between all these structures, which is the likely cause of any warning on its trajectory's energy.", "known_errors": ["Against 15 barriers of small molecules on Ru, Rh, Ir and NiAl, derived from measurements (three are those of functionals that match molecular beams, one of them RPBE), the mean absolute error was 0.41 eV (46% of the mean size) in rev-vdW-DF2, 0.50 (55%) in r²SCAN+rVV10, 0.35 (39%) in optB88-vdW and 0.16 (18%) in RPBE. On average rev-vdW-DF2 put the 7 from the gas 0.56 eV (77%) too low, the 5 splittings on the surface 0.29 eV (31%) too low and the 3 recombinations 0.28 eV (22%) too high. In rev-vdW-DF2, 29 differences between them of over 0.2 eV (0.87 on average) were 58% off, and 86% had the right sign. So rev-vdW-DF2 missed our pass mark (0.2 eV and 25%, with differences under 50% off and 85% right in sign). RPBE met it. Trends between faces are barely tested. No measured case had a halogen, a precursor or a large ligand, or was on Mo or a silicide.", "A random 162 steps were searched again on PET-MAD alone, about three times as hard and from another seed. In rev-vdW-DF2 its top was over 0.1 eV lower (about 14% of a typical barrier) in 24, and that much higher in 11. Only 10 of the lower ones were converged saddles that lead to the products, and those were at most 0.5 eV lower.", "As a test of the program alone, VASP made r²SCAN+rVV10 single points on the same structures for 1099 steps of smaller fragments without spin. Its barriers differed from our DFT code's by a mean 0.004 eV (0.6% of their mean size), and by at most 0.03."], "outcome": "The top is a saddle that was converged on DFT's forces, with a negative curvature along its mode. DFT relaxations from its two sides gave the structures before and after it. Those could stop at 0.05 eV/Å, so either may be a shelf and no true minimum.", "top_above_the_reactants_eV": {"rev-vdW-DF2": 0.52, "r²SCAN+rVV10": 0.6, "optB88-vdW": 0.55, "RPBE": 0.61, "range": "0.09 eV, 16% of their mean size (0.08 eV without RPBE)"}, "reaction_energy_eV": {"rev-vdW-DF2": -0.28, "r²SCAN+rVV10": -0.31, "optB88-vdW": -0.22, "RPBE": -0.28, "range": "0.09 eV, 33% of their mean size (0.09 eV without RPBE)", "signs": "agree"}, "rates": {"about": "By transition-state theory, at kT/h over the highest in free energy of the top and the two sides, with no tunnelling, diffusion or count of equivalent paths. Where two fragments meet, a constant is per site, and is to be multiplied by both coverages. The adsorbate's atoms vibrate harmonically on a rigid slab, with imaginary modes and those under 50 cm⁻¹ raised to that, which understates the entropy of what is loosely bound.", "°C": [200, 300, 400], "forward": {"rev-vdW-DF2_zero_point_change_to_the_top_eV": -0.02, "rev-vdW-DF2_prefactor_over_the_top_at_300_°C_per_s": "4.9e+12", "log10_rate_constant_per_s": {"rev-vdW-DF2": [7.4, 8.3, 9.0], "r²SCAN+rVV10": [6.5, 7.6, 8.4], "optB88-vdW": [7.0, 8.0, 8.7], "RPBE": [6.4, 7.5, 8.3], "range": [1.0, 0.8, 0.7], "range_without_RPBE": [0.9, 0.7, 0.6]}}, "backward": {"rev-vdW-DF2_zero_point_change_to_the_top_eV": -0.02, "rev-vdW-DF2_prefactor_over_the_top_at_300_°C_per_s": "4.6e+12", "log10_rate_constant_per_s": {"rev-vdW-DF2": [4.4, 5.8, 6.9], "r²SCAN+rVV10": [3.2, 4.9, 6.0], "optB88-vdW": [4.6, 6.0, 7.0], "RPBE": [3.4, 5.0, 6.2], "range": [1.4, 1.1, 1.0], "range_without_RPBE": [1.4, 1.1, 1.0]}}}, "in_rev-vdW-DF2": {"apart": {"SiI2OC(CH3)(CHC(CH3)(O))*": "O to 1 Si; C to 1 Si; Si to 1 Si", "SiIOC(CH3)(CHC(CH3)(O))*": "O to 1 Si; C to 1 Si; Si to 1 Ni and 2 Si", "I*": "I to 1 Si"}, "along_the_path": {"before": {"eV_against_the_top_on_the_structures_mesh": -0.44, "parting_Si15–I17_Å": 2.49, "bonded": "O to 1 Si; C to 1 Si; Si to 1 Si"}, "top": {"eV_against_the_top_on_the_structures_mesh": 0.0, "parting_Si15–I17_Å": 3.09, "bonded": "O to 1 Si; C to 1 Si; Si to 1 Si; I to 1 Si"}, "after": {"eV_against_the_top_on_the_structures_mesh": -0.56, "parting_Si15–I17_Å": 4.42, "bonded": "O to 1 Si; C to 1 Si; Si to 1 Ni and 1 Si; I to 1 Si"}}, "at_the_top": {"bonds_to_the_slab_Å": {"O6–Si(s)": [1.69], "C9–Si(s)": [1.97], "Si15–Si(s)": [2.36], "I17–Si(s)": [2.69]}, "own_bonds_Å": {"C1–C5": 1.49, "C5–O6": 1.38, "C5–C7": 1.35, "C7–C9": 1.5, "C9–C10": 1.53, "C9–O14": 1.46, "O14–Si15": 1.64, "Si15–I16": 2.48, "Si15–I17": 3.09}, "bader_charge_e": -1.64, "bader_charges_e": {"C1": 0.03, "C5": 0.48, "O6": -1.35, "C7": -0.04, "C9": -0.09, "C10": 0.02, "O14": -1.35, "Si15": 1.3, "I16": -0.45, "I17": -0.35}, "work_function_eV": {"clean": 4.74, "with_it": 4.64}, "largest_move_of_a_slab_atom_Å": 0.15, "wavenumbers_cm-1": "85i 21 30 43 44 64 80 105 128 139 141 175 194 236 242 271 302 318 343 375 409 491 507 567 622 724 783 871 919 962 998 1016 1020 1053 1134 1148 1275 1342 1355 1410 1419 1423 1429 1601 2918 2926 2973 2989 3035 3037 3076", "structure_Å": "C1 0.00 0.00 3.16; H2 0.54 0.64 3.87; H3 -0.74 -0.61 3.70; H4 -0.53 0.67 2.46; C5 0.98 -0.85 2.42; O6 1.93 -0.11 1.74; C7 0.99 -2.20 2.49; H8 0.18 -2.67 3.06; C9 2.02 -3.18 1.98; C10 3.41 -2.87 2.54; H11 3.68 -1.82 2.35; H12 3.38 -3.03 3.63; H13 4.17 -3.53 2.11; O14 1.64 -4.49 2.47; Si15 1.91 -6.03 1.97; I16 3.41 -7.08 3.64; I17 -1.10 -6.18 2.63; Si(s) 1.94 0.28 0.09; Si(s) 1.96 -3.38 0.02; Si(s) 1.87 -7.32 0.00; Si(s) -1.37 -5.45 0.05"}}, "notes": ["Whatever has over nine atoms other than H is in a wider cell than the rest. Each energy is taken against its own cell's clean slab."], "run_times": ["a search for a fragment's poses with the learned potential PET-MAD (161 atoms): 1,582 s on 16 vCPUs (AMD EPYC).", "a search for a step's saddles with the learned potential PET-MAD (161 atoms): 5,948 s on 16 vCPUs (Intel Xeon).", "rev-vdW-DF2 search for a saddle and its ends in our DFT code, with the learned potential PET-MAD choosing the steps, 2 runs (161 atoms): 2,241 to 5,659 s each on 16 vCPUs (Intel Xeon).", "rev-vdW-DF2 relaxation of a slab in our DFT code (144 atoms): 56 s on 16 vCPUs (AMD EPYC).", "rev-vdW-DF2 single point on a slab in our DFT code, with a search for lower electronic states, 3 runs (144 to 161 atoms): 54 to 528 s each on 16 vCPUs (AMD EPYC).", "r²SCAN+rVV10 single point on a slab in our DFT code, with a search for lower electronic states, 2 runs (144 to 161 atoms): 375 to 441 s each on 16 vCPUs (AMD EPYC, Intel Xeon).", "optB88-vdW single point on a slab in our DFT code, with a search for lower electronic states, 2 runs (144 to 161 atoms): 44 to 103 s each on 16 vCPUs (AMD EPYC, Intel Xeon).", "RPBE single point on a slab in our DFT code, with a search for lower electronic states, 2 runs (144 to 161 atoms): 52 to 59 s each on 16 vCPUs (AMD EPYC).", "searches for saddles and their ends with a learned potential, and not DFT (161 atoms): 23 s on one shared H100.", "rev-vdW-DF2 force constants of an adsorbate by finite differences in our DFT code, 3 runs (161 atoms): 1,059 to 3,334 s each on 16 vCPUs (Intel Xeon)."]}